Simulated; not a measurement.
{"formula": "Rb2AgF6", "space_group": "I4/mmm", "property": "magnetic ground state among collinear orders", "method": {"name": "r²SCAN", "program": "dft", "known_error": "On insulators without a U in our tests, it told rightly whether a magnet has a net moment or is an antiferromagnet in 124 of 135, missed measured ordered moments by 0.4 μB on average, and gave an order to 9 of 22 that really have none. Its competing phases and elements may have used any of our builds. Put on one zero, their energies agreed within 0.13 meV per atom in nine of ten, but about one magnetic run in fifty ended in another state."}, "notes": ["The moments are spins alone, and a site's is that within a sphere whose radius is about 0.4 of its atom's shortest bond.", "A label such as F1 counts that element's sites, in the structure's order."], "caution": "Some of these results are doubtful; see the notes after them.", "structure": {"cell": {"a": 5.918, "c": 9.046}, "sites": [["Rb", "4d", 0, 0.5, 0.25], ["Ag", "2a", 0, 0, 0], ["F", "4e", 0, 0, 0.2312], ["F", "8h", 0.23, 0.23, 0]], "relaxed_in": "r²SCAN", "starting_structure": "a calculated one from the Alexandria database"}, "values": {"magnetic_order": "antiferromagnetic", "kind_of_order_is_decided_in_this_method": true, "net_moment_μB_per_formula_unit": 0.0, "site_moments_μB": {"Ag": [0.37, -0.37], "F1": [0.24, -0.24], "F2": [0.03, -0.03]}, "list_of_orders_from_another_structure_or_filling": [{"order": "the ground state's order (spins opposed in none of the Ag–Ag pairs at 5.92 Å and all at 6.16 Å)", "energy_meV_per_magnetic_atom": -1.5}, {"order": "spins opposed in all of the Ag–Ag pairs at 5.92 Å and half at 6.16 Å", "energy_meV_per_magnetic_atom": -0.9}, {"order": "parallel spins", "energy_meV_per_magnetic_atom": 0}]}, "ground_state": {"method": "r²SCAN", "program": "dft", "energy_above_hull_meV_per_atom": 8}, "notes_on_the_results": {"notes": ["By their coarse meshes of k-points, the list's energies can be several meV off.", "The runs in the list of orders had another structure, spin state or filling of the orbitals than the ground state, so their energies don't measure the coupling of its spins.", "The crystal's relaxation began in space group Fm-3m with 9 atoms in the primitive cell, and didn't keep that symmetry.", "The crystal lies 8 meV per atom above another structure of this formula, one from OQMD in space group C2/m.", "Spins are parallel out to 5.92 Å, and opposed in all of the Ag–Ag pairs at 6.16 Å and in none at 8.37 Å. The spins form alternating (001) layers, 4.5 Å apart. In the usual cubic axes of the undistorted crystal, they are (100) layers.", "This is the lowest state found from 12 collinear starts. The list's distances and energies, per Ag, are from rougher runs with fewer k-points, on one structure close to the final one. With the two compared states relaxed and with the full k-points, this state lies 1.5 meV per Ag below parallel spins.", "The starting structure's symmetry leaves electrons in a partly filled degenerate level, so strains that split it were tried too, and led to this state.", "Parallel spins gain 132 meV per Ag on leaving the crystal's symmetry, under which the electrons share a degenerate level's orbitals equally. That comes from filling some of those orbitals rather than others, together with the distortion, and mostly from the filling if the atoms hardly move. The comparison of the orders allows for it.", "Without a U, the gap in r²SCAN of a compound with moments on an open d shell can be several times too narrow."]}}